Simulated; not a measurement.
{"formula": "Na3MnAs2", "space_group": "Ibam", "property": "orbital make-up of the electronic states", "method": {"name": "r²SCAN, with Löwdin's projections of the states", "program": "our DFT code", "known_error": "In our tests on 61 crystals, our DFT code and VASP agreed within 0.05 eV on a centre and 1 point on a share nine times in ten, but another choice of orbitals often changes a share by 10 to 60% of itself, and typically moves a centre by 0.1 eV, or by 0.3 for an early metal's d and 0.7 for a metal's p."}, "notes": ["Our DFT code projects the states on free atoms' orbitals, made orthogonal by Löwdin's method, and our own script averages over energy, so counts and shares are approximate.", "A shell's centre is the mean energy of the middle 80% of its filled states, over all its element's atoms, and its marks are the means around their 10% and 90% points. Its count includes its share of the bonds, so a formally empty shell has one too.", "Energies are from the Fermi level, and states are counted down to −12 eV, or −17 for As 4s and As 4p. A shell may have gaps between its marks, so its centre is a mean and needn't be a level. Weight in a distant band can pull a mark far out, and the centre too.", "Densities of states are of both spins, and are converged to about 5%, except beside narrow peaks and in dips. Those at the Fermi level are averaged over about 0.1 eV, so beside a steep edge they take in its tail.", "The rest of the states lies in shells that aren't named, such as most elements' outer s, or in no orbital, as between the atoms. Most metals' empty p shells aren't projected on, so their neighbours' counts and shares take in part of that weight.", "The remaining notes are on the crystal's structure and ground state.", "r²SCAN can give a metal moments that are too large, or that the real one lacks, and can choose the wrong order."], "values": {"filled_shells": {"Mn 3d": {"electrons_per_atom": 5.5, "centre_eV": -3.26, "lower_mark_eV": -4.2, "upper_mark_eV": -1.4}, "As 4s": {"electrons_per_atom": 1.8, "centre_eV": -10.32, "lower_mark_eV": -10.8, "upper_mark_eV": -8.3}, "As 4p": {"electrons_per_atom": 4.5, "centre_eV": -2.07, "lower_mark_eV": -3.7, "upper_mark_eV": -0.7}}, "states_at_the_fermi_level_per_eV_per_atom": 0.22, "mean_states_per_eV_per_atom_in_ranges_from_the_fermi_level": {"−1.5 to 0 eV": 0.44, "−0.3 to 0 eV": 0.23, "0 to 0.3 eV": 0.24, "0 to 1.5 eV": 0.24}, "shares_at_the_fermi_level_percent": {"As 4p": 74, "Mn 3d": 16, "As 4s": 2, "the rest": 8}, "states_at_the_fermi_level_per_eV_per_atom_of_its_element": {"Mn 3d": 0.2, "As 4s": 0.01, "As 4p": 0.48}}, "structure": {"cell": {"a": 6.769, "b": 13.741, "c": 6.166}, "sites": [["Na", "4a", 0, 0, 0.25], ["Na", "8j", 0.2053, 0.3155, 0], ["Mn", "4b", 0.5, 0, 0.25], ["As", "8j", 0.2018, 0.6057, 0]], "relaxed_in": "r²SCAN", "starting_structure": "a calculated one from the Alexandria database"}, "ground_state": {"method": "r²SCAN", "program": "our DFT code", "energy_above_hull_meV_per_atom": 68, "magnetic_order": "ferromagnetic"}, "notes_on_the_results": {"notes": ["Within 1.5 eV of the Fermi level the density of states, per eV and atom and averaged over about 0.1 eV, is highest (0.68) at −1.15 eV. Within 1.5 eV of the Fermi level it is lowest (0.055) at +0.80 eV."]}, "run_times": {"this_property": ["Our DFT code, r²SCAN single point with density of states (12 atoms, 7×7×7 k-mesh, 12×12×12 k-mesh for the density of states, spin-polarised): 55 s on 16 vCPUs (AMD EPYC)."]}}